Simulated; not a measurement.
{"formula": "Hf3MnCo2", "space_group": "P4/mmm", "property": "Bader charges", "method": {"name": "r²SCAN, with Bader's analysis of the density", "program": "our DFT code", "known_error": "In our tests on over 100 crystals, our DFT code's and VASP's mean charges of an element differed by 0.01 e in the median, and by about 0.3 e at most, in perchlorates, where our DFT code's match a calculation with all the electrons."}, "notes": ["Sites are numbered by element in the order of the structure's list, and are given only where an element's atoms differ by 0.05 e or more.", "A Bader charge is not an oxidation state: in a salt it's usually smaller, and in an alloy it also counts how the atoms share the space.", "Our own script averages the atoms' charges, and gives any maximum of the density on a bond between two like atoms of a non-metal or metalloid to those atoms.", "Electrons between the atoms, as in an electride, count as an atom's unless the density has a maximum there.", "The values leave out spin–orbit coupling.", "The remaining notes are on the crystal's structure and ground state.", "r²SCAN puts the magnetic metals Cr, Fe and Co too low in energy beside many of their compounds, so one that has been made can seem unstable, most of all where that element is among its competing phases.", "r²SCAN can give a metal moments that are too large, or that the real one lacks, and can choose the wrong order."], "values": {"mean_charges_e": {"Hf": 1.28, "Mn": -1.23, "Co": -1.31}, "charges_of_unlike_sites_e": {"Hf1": 1.37, "Hf2": 1.24}, "mean_basin_volumes_Å3": {"Hf": 14.1, "Mn": 17.0, "Co": 17.5}}, "structure": {"cell": {"a": 3.151, "c": 9.498}, "sites": [["Hf", "1a", 0, 0, 0], ["Hf", "2g", 0, 0, 0.3378], ["Mn", "1d", 0.5, 0.5, 0.5], ["Co", "2h", 0.5, 0.5, 0.1652]], "relaxed_in": "r²SCAN", "starting_structure": "a calculated one from the Alexandria database"}, "ground_state": {"method": "r²SCAN", "program": "our DFT code", "energy_above_hull_meV_per_atom": 47, "magnetic_order": "ferrimagnetic"}, "run_times": {"this_property": ["Our DFT code, r²SCAN single point with Bader charges (6 atoms, 968 k-points, spin-polarised): 83 s on 4 vCPUs (AMD EPYC)."]}}